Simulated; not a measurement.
{"material": "amorphous SiO₂/largely crystalline HfO₂ with an oxide layer of 50% La and 50% U", "family": "dipole layers between amorphous silica and largely crystalline hafnia", "design": {"dopant": "U", "codopant": "La", "share": 50}, "added_cations_1e14_per_cm2": {"La": 3.63, "U": 3.63}, "method": "Learned potentials made this structure. NEP89 quenched the two films, and PET-MAD relaxed them, and then, with every mass set to 25 u, melted the middle of the stack at 5000 K, held it at 3200 K for 4.5 ps, cooled it to 1400 K in 9 ps and then to 100 K, and relaxed it. r²SCAN at 500 eV (PAW, Γ point, dipole correction) then relaxed it for up to 12 steps, towards 0.12 eV/Å. Atoms tagged 0 stayed where the potentials put them, and those tagged 2 moved as one body. The undoped stacks' and crystalline oxides' values were calculated beforehand in the DFT code, with the same PAW files. A threshold shift is the vacuum step of a blank, which is the same stack with a layer of HfO₂, less this stack's.", "check_against_measurements": "This method missed its check: for six elements, differences between mean shifts were 0.32 V off, where 0.25 was allowed and predicting no change gives 0.44. That supports a large change's direction, and not its size. The other quantities are unchecked. No measured shift was compared for U.", "limits": "There is no silicon channel, gate metal or fixed charge, and the layer was put at the interface by hand. The potentials have no explicit long-range electrostatics. PET-MAD's energies favour large dipoles more than r²SCAN's do, so it probably exaggerates differences between layers. The slab's free faces can set its gap. The melt's height is fixed by an assumed volume for each oxide, which the added thickness mostly repeats.", "note": "This is one small glass. Its step scatters from glass to glass by 0.6 to 1.2 V, depending on the layer, so only the mean of many is a prediction. A state's shares are as the DFT code divides it among the atoms, and another division would give other shares.", "zero_of_the_shifts": "The blank only adds HfO₂ to HfO₂, which should shift nothing, yet its vacuum step lies 0.26 ± 0.05 V from that of the stack with no layer, for an unknown cause. So the zero of these shifts is unsure by about that much, and those from the blank were mostly more negative than the measured ones.", "threshold_shift_of_all_cells_V": {"mean": -0.339, "standard_error": 0.064, "cells": 125, "mean_from_the_stack_with_no_layer": -0.081}, "r2SCAN": {"vacuum_step_hafnia_less_silica_eV": -1.255, "slab_gap_eV": 1.91, "highest_filled_state_shares": {"O": 0.92, "Si": 0.01, "Hf": 0.02, "U": 0.05, "La": 0.01}, "lowest_empty_state_shares": {"O": 0.09, "Si": 0.0, "Hf": 0.0, "U": 0.91, "La": 0.0}, "threshold_shift_V": -0.338, "largest_force_left_eV_per_angstrom": 0.074, "dopants": {"La": {"effective_coordination_number": 5.39, "oxygen_bond_angstrom": 2.432, "share_of_its_oxygens_on_Si": 0.24, "share_of_its_oxygens_on_Hf": 0.48}, "U": {"effective_coordination_number": 4.68, "oxygen_bond_angstrom": 2.033, "share_of_its_oxygens_on_Si": 0.33, "share_of_its_oxygens_on_Hf": 0.38}}, "Si_O_Si_bridges": 42, "oxygens_on_one_Si": 12, "O_O_bonds": 0}, "structure_from_the_learned_potentials": {"cell_angstrom": [10.5, 10.5, 30.0], "elements": "O O O Si O O Si O O Si Si Si O O Si Si O Si O Si O Si Si Si O O Si O Si O O O Si Si O O Si O O Si O O Si O O O O O O O O O O Si O Si Si O O Si O O O O O O O O Si O O O O O O O Hf Hf Hf Hf Hf Hf O Hf O Hf O O O O Hf O Hf O O O Hf O O Hf O O O O O O Hf Hf O O O O Hf Hf O O O O O O O O O O Hf O O O O O Hf Hf Hf Hf O Hf O Hf O O O O O Hf O U O O O O O O O U U O U La O O La O O O O O La La O O", "tags": "10010000100000111011110111110010001010000100001011110011000110000111010121122221211111121222112222112211111121212121211121222121221122221212122111111111111111111111111111", "positions_angstrom": [[0.552, 10.144, 13.435], [1.394, 6.51, 7.432], [8.62, 4.161, 5.175], [0.225, 6.645, 11.052], [8.257, 10.079, 8.715], [5.277, 7.773, 5.647], [3.845, 8.242, 6.215], [9.301, 0.424, 6.613], [5.151, 8.57, 9.935], [4.896, 7.31, 8.925], [1.675, 0.043, 8.8], [8.517, 4.153, 8.303], [9.757, 8.275, 7.346], [2.667, 0.768, 7.764], [8.306, 0.168, 10.276], [7.653, 3.132, 10.622], [6.75, 0.128, 17.504], [6.628, 7.547, 6.501], [4.21, 6.159, 9.855], [3.288, 1.156, 10.946], [3.971, 2.051, 9.816], [6.144, 0.721, 16.106], [4.367, 3.67, 6.218], [5.518, 9.531, 11.154], [7.273, 1.827, 15.679], [8.235, 4.465, 9.821], [8.344, 5.201, 12.639], [10.381, 7.135, 9.537], [2.022, 5.938, 6.05], [6.277, 7.185, 8.068], [9.436, 9.894, 11.139], [3.202, 4.806, 6.083], [3.911, 0.792, 6.753], [8.727, 9.536, 7.264], [6.382, 2.69, 9.7], [3.847, 7.892, 7.819], [10.048, 9.279, 12.526], [3.892, 2.138, 5.795], [4.679, 3.568, 7.807], [0.535, 7.675, 8.153], [0.061, 2.708, 6.344], [8.931, 4.755, 14.052], [7.195, 4.681, 5.845], [7.486, 8.92, 6.433], [1.434, 8.998, 8.397], [0.747, 5.16, 5.333], [0.308, 7.923, 12.06], [3.81, 9.864, 5.972], [9.591, 5.669, 11.671], [8.503, 1.743, 10.722], [6.814, 10.383, 10.805], [3.488, 3.093, 14.261], [7.202, 4.192, 7.383], [10.064, 4.243, 5.994], [7.378, 6.476, 12.934], [3.258, 6.076, 11.256], [5.148, 2.332, 8.736], [7.341, 6.294, 5.784], [0.371, 0.977, 8.599], [2.76, 3.518, 12.88], [2.148, 0.186, 10.32], [2.702, 7.331, 5.46], [9.688, 4.899, 7.446], [8.979, 2.593, 8.42], [5.714, 4.137, 5.367], [1.671, 5.944, 10.878], [3.561, 4.642, 12.007], [5.749, 8.777, 12.551], [9.943, 1.676, 7.468], [4.318, 0.07, 11.612], [5.21, 1.019, 7.749], [2.814, 7.138, 14.961], [10.073, 0.778, 24.825], [10.028, 6.411, 17.455], [8.05, 1.032, 20.362], [1.324, 3.171, 22.809], [3.076, 4.589, 23.29], [1.324, 1.926, 24.397], [8.33, 7.171, 24.4], [10.136, 0.526, 19.611], [6.576, 4.59, 23.29], [8.319, 3.046, 20.644], [1.32, 7.024, 19.053], [10.111, 5.75, 19.413], [1.267, 3.977, 13.306], [0.223, 4.597, 14.839], [1.074, 9.637, 19.085], [8.335, 8.42, 22.818], [10.0, 3.028, 15.884], [1.325, 5.699, 23.01], [10.076, 9.835, 23.303], [1.327, 8.42, 22.817], [1.238, 3.174, 20.67], [10.027, 4.459, 21.174], [10.08, 8.467, 24.78], [3.075, 8.469, 24.773], [8.325, 1.924, 24.395], [3.073, 3.221, 24.765], [5.03, 6.556, 19.667], [8.897, 8.057, 17.503], [10.074, 3.22, 24.77], [4.824, 0.45, 23.006], [10.084, 9.644, 21.208], [8.706, 9.428, 19.03], [6.571, 9.286, 21.036], [3.044, 9.567, 21.121], [4.652, 8.275, 20.688], [2.999, 5.792, 19.4], [4.827, 5.703, 23.002], [10.127, 7.134, 20.931], [6.573, 3.22, 24.761], [1.308, 4.546, 19.218], [3.073, 9.837, 23.299], [6.394, 0.413, 19.415], [3.08, 6.026, 24.818], [6.628, 4.169, 21.162], [8.327, 0.447, 23.011], [9.087, 3.936, 18.934], [8.188, 6.897, 19.26], [2.193, 2.059, 16.698], [3.075, 0.78, 24.821], [0.31, 6.656, 15.005], [1.323, 0.448, 23.012], [4.822, 3.177, 22.807], [6.575, 9.838, 23.298], [4.882, 9.376, 19.039], [6.577, 6.027, 24.818], [2.938, 7.057, 20.971], [8.331, 3.171, 22.809], [8.328, 5.7, 23.006], [8.474, 8.32, 20.699], [4.995, 3.354, 20.272], [4.824, 1.926, 24.391], [4.828, 7.173, 24.396], [10.076, 6.025, 24.822], [10.077, 4.586, 23.295], [9.433, 1.336, 17.801], [1.327, 7.172, 24.401], [3.166, 4.167, 21.041], [6.578, 8.469, 24.77], [1.819, 4.872, 16.202], [4.826, 8.425, 22.814], [6.573, 0.78, 24.819], [1.338, 8.359, 20.663], [7.379, 4.516, 16.854], [6.967, 8.143, 14.178], [4.75, 1.478, 16.535], [2.288, 9.487, 16.142], [6.758, 2.651, 19.026], [3.353, 6.75, 17.576], [5.976, 10.037, 15.009], [4.177, 4.144, 18.582], [3.451, 7.384, 12.149], [3.506, 3.388, 16.34], [8.297, 2.913, 17.195], [4.787, 4.66, 15.974], [1.594, 7.175, 16.415], [5.729, 6.318, 17.393], [10.193, 9.01, 16.443], [5.378, 7.4, 14.804], [0.456, 0.445, 15.624], [7.43, 7.657, 16.294], [8.688, 8.967, 13.49], [10.117, 1.993, 20.995], [2.658, 2.107, 12.059], [4.713, 1.424, 19.985], [3.048, 0.194, 18.336], [3.497, 8.906, 13.77], [7.524, 3.877, 12.053], [1.529, 1.637, 19.46]]}, "structure_after_r2SCAN": {"cell_angstrom": [10.5, 10.5, 30.0], "elements": "O O O Si O O Si O O Si Si Si O O Si Si O Si O Si O Si Si Si O O Si O Si O O O Si Si O O Si O O Si O O Si O O O O O O O O O O Si O Si Si O O Si O O O O O O O O Si O O O O O O O Hf Hf Hf Hf Hf Hf O Hf O Hf O O O O Hf O Hf O O O Hf O O Hf O O O O O O Hf Hf O O O O Hf Hf O O O O O O O O O O Hf O O O O O Hf Hf Hf Hf O Hf O Hf O O O O O Hf O U O O O O O O O U U O U La O O La O O O O O La La O O", "tags": "10010000100000111011110111110010001010000100001011110011000110000111010121122221211111121222112222112211111121212121211121222121221122221212122111111111111111111111111111", "positions_angstrom": [[0.863, 9.873, 13.318], [1.394, 6.51, 7.432], [8.62, 4.161, 5.175], [0.331, 6.457, 10.939], [8.257, 10.079, 8.715], [5.277, 7.773, 5.647], [3.845, 8.242, 6.215], [9.301, 0.424, 6.613], [5.145, 8.578, 9.915], [4.896, 7.31, 8.925], [1.675, 0.043, 8.8], [8.517, 4.153, 8.303], [9.757, 8.275, 7.346], [2.667, 0.768, 7.764], [8.407, 0.086, 10.287], [7.705, 3.049, 10.605], [7.213, -0.224, 17.282], [6.628, 7.547, 6.501], [4.31, 6.076, 9.799], [3.347, 1.072, 10.938], [3.988, 2.017, 9.825], [6.504, 0.353, 15.93], [4.367, 3.67, 6.218], [5.612, 9.444, 11.166], [7.624, 1.419, 15.418], [8.192, 4.434, 9.821], [8.616, 5.005, 12.59], [10.376, 7.057, 9.5], [2.022, 5.938, 6.05], [6.277, 7.185, 8.068], [9.617, 9.838, 11.085], [3.202, 4.806, 6.083], [3.911, 0.792, 6.753], [8.727, 9.536, 7.264], [6.394, 2.628, 9.721], [3.847, 7.892, 7.819], [10.239, 9.124, 12.426], [3.892, 2.138, 5.795], [4.679, 3.568, 7.807], [0.535, 7.675, 8.153], [0.061, 2.708, 6.344], [9.198, 4.722, 14.056], [7.195, 4.681, 5.845], [7.486, 8.92, 6.433], [1.434, 8.998, 8.397], [0.747, 5.16, 5.333], [0.369, 7.708, 11.974], [3.81, 9.864, 5.972], [9.842, 5.35, 11.568], [8.56, 1.663, 10.688], [6.967, 10.225, 10.91], [3.755, 2.874, 14.101], [7.202, 4.192, 7.383], [10.064, 4.243, 5.994], [7.702, 6.359, 12.713], [3.317, 5.912, 11.136], [5.148, 2.332, 8.736], [7.341, 6.294, 5.784], [0.371, 0.977, 8.599], [2.86, 3.39, 12.849], [2.216, 0.103, 10.304], [2.702, 7.331, 5.46], [9.688, 4.899, 7.446], [8.979, 2.593, 8.42], [5.714, 4.137, 5.367], [1.77, 5.788, 10.651], [3.616, 4.504, 11.923], [5.81, 8.559, 12.497], [9.943, 1.676, 7.468], [4.422, 0.014, 11.611], [5.21, 1.019, 7.749], [3.391, 6.765, 14.826], [10.63, 0.1, 24.596], [10.432, 5.646, 17.082], [8.586, 0.409, 20.162], [1.88, 2.493, 22.58], [3.633, 3.91, 23.062], [1.88, 1.247, 24.168], [8.886, 6.492, 24.172], [10.651, -0.112, 19.369], [7.132, 3.911, 23.061], [8.875, 2.411, 20.458], [1.784, 6.411, 18.722], [10.627, 5.098, 19.128], [1.44, 3.873, 13.435], [0.407, 4.45, 15.006], [1.635, 9.026, 18.868], [8.892, 7.741, 22.589], [10.276, 2.662, 15.79], [1.882, 5.02, 22.781], [10.633, 9.156, 23.074], [1.884, 7.742, 22.588], [1.782, 2.547, 20.452], [10.567, 3.811, 20.931], [10.636, 7.788, 24.551], [3.632, 7.79, 24.544], [8.882, 1.245, 24.166], [3.63, 2.543, 24.537], [5.586, 5.91, 19.488], [9.432, 7.425, 17.261], [10.631, 2.541, 24.542], [5.381, -0.228, 22.778], [10.612, 8.988, 20.963], [9.169, 8.807, 18.801], [7.117, 8.64, 20.826], [3.591, 8.917, 20.878], [5.195, 7.638, 20.465], [3.521, 5.177, 19.148], [5.383, 5.024, 22.773], [10.665, 6.478, 20.654], [7.129, 2.541, 24.532], [1.846, 3.932, 19.005], [3.63, 9.158, 23.071], [6.94, -0.24, 19.227], [3.636, 5.347, 24.59], [7.181, 3.544, 20.95], [8.884, -0.232, 22.782], [9.599, 3.307, 18.724], [8.724, 6.277, 18.989], [2.564, 1.616, 16.472], [3.631, 0.102, 24.593], [0.902, 6.484, 14.873], [1.879, -0.23, 22.783], [5.379, 2.498, 22.578], [7.131, 9.159, 23.07], [5.474, 8.742, 18.804], [7.133, 5.348, 24.589], [3.442, 6.423, 20.698], [8.887, 2.493, 22.58], [8.884, 5.021, 22.778], [9.008, 7.668, 20.467], [5.532, 2.743, 20.092], [5.38, 1.248, 24.162], [5.385, 6.494, 24.168], [10.632, 5.346, 24.594], [10.633, 3.908, 23.066], [9.943, 0.736, 17.589], [1.883, 6.493, 24.173], [3.704, 3.536, 20.832], [7.134, 7.79, 24.542], [2.274, 4.533, 16.127], [5.383, 7.746, 22.586], [7.129, 0.101, 24.591], [1.86, 7.726, 20.42], [7.82, 4.003, 16.775], [7.229, 7.896, 14.031], [5.119, 1.078, 16.396], [2.766, 9.052, 15.954], [7.293, 2.065, 18.845], [3.947, 6.301, 17.445], [6.203, 9.65, 14.892], [4.682, 3.534, 18.387], [3.437, 7.224, 12.027], [3.876, 2.979, 16.181], [8.657, 2.327, 17.07], [5.219, 4.183, 15.822], [2.217, 6.833, 16.296], [6.289, 5.832, 17.201], [10.731, 8.556, 16.425], [5.829, 6.924, 14.71], [0.777, 0.082, 15.556], [7.907, 7.325, 16.086], [8.916, 8.892, 13.441], [10.67, 1.347, 20.751], [2.641, 1.996, 12.027], [5.287, 0.806, 19.8], [3.604, -0.333, 18.153], [3.581, 8.711, 13.605], [7.72, 3.711, 12.092], [2.081, 1.034, 19.231]]}, "run_times": ["melt and quench of 2 cells with the learned potential PET-MAD, 64 runs (170 atoms): 2,102 to 7,234 s each on 4 vCPUs (AMD EPYC, Intel Xeon).", "r²SCAN relaxation, 128 runs (170 atoms): 391 to 4,549 s each on 16 vCPUs (AMD EPYC, Intel Xeon).", "HSE06 single point, 4 runs (170 atoms): 601 to 2,364 s each on 16 vCPUs (AMD EPYC, Intel Xeon)."]}